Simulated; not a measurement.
{"formula": "Hf3InC2", "space_group": "P6_3/mmc", "property": "relaxed structure and formation energy", "method": {"name": "r²SCAN", "program": "dft", "known_error": "On alloys and other crystals with few anions or none in our tests, it missed measured formation enthalpies by 0.05 eV per atom and volumes by 1.5% on average. Its competing phases and elements may have used any of our builds. Put on one zero, their energies agreed within 0.13 meV per atom in nine of ten, but about one magnetic run in fifty ended in another state."}, "notes": ["A learned potential took the relaxation's first steps, and DFT finished it. No distortion of lower symmetry was looked for, except any that an order of spins or orbitals brings, so the crystal may be unstable against one.", "The values with spin–orbit coupling rest on a further run, with no atom moved. All the others leave it out.", "The hull is built from a list of measured and predicted phases of these elements, in the same method. Most of those were relaxed by a learned potential and then loosely by DFT, which in a few left the potential's cell as it was.", "In our tests the cohesive energies of 22 transition metals missed by 0.4 eV per atom on average, and a compound carries its elements' errors in proportion.", "The states at the Fermi level are averaged over about 0.1 eV.", "A label such as Hf1 counts that element's sites, in the structure's order.", "Our list of phases has no other structure of this formula, so none was compared."], "structure": {"cell": {"a": 3.313, "c": 20.076}, "sites": [["Hf", "2a", 0, 0, 0], ["Hf", "4f", "1/3", "2/3", 0.1261], ["In", "2b", 0, 0, 0.25], ["C", "4f", "1/3", "2/3", 0.5691]], "relaxed_in": "r²SCAN", "before_relaxation": {"source": "a calculated one from the Alexandria database", "space_group": "P6_3/mmc", "cell": {"a": 3.324, "c": 20.177}, "sites": [["Hf", "2a", 0, 0, 0], ["Hf", "4f", "1/3", "2/3", 0.1256], ["In", "2b", 0, 0, 0.25], ["C", "4f", "1/3", "2/3", 0.5688]]}}, "values": {"formation_energy_eV_per_atom": -0.935, "energy_above_hull_meV_per_atom": 0, "cohesive_energy_eV_per_atom": 7.05, "band_gap_eV": 0.0, "states_at_fermi_level_per_eV_per_atom": 0.23, "unenhanced_sommerfeld_coefficient_mJ_per_K2_per_mol_of_atoms": 0.55, "density_g_per_cm3": 11.74, "volume_Å3_per_atom": 15.9, "magnetic_order": "none", "formation_energy_with_spin_orbit_eV_per_atom": -0.937, "band_gap_with_spin_orbit_eV": 0.0, "states_at_fermi_level_with_spin_orbit_per_eV_per_atom": 0.24, "dimensions_of_bonding": 3, "is_polar": false, "nearest_neighbours_Å": {"Hf–C": 2.23, "Hf–In": 3.14}, "neighbours": {"Hf1": "6 C at 2.36 Å and 12 Hf (6 at 3.17 and 6 at 3.31 Å) [HfC₆ octahedron]", "Hf2": "3 C at 2.23 Å, 3 In at 3.14 Å and 9 Hf (3 at 3.17 and 6 at 3.31 Å)", "In": "6 Hf at 3.14 Å and 6 In at 3.31 Å [anticuboctahedron]", "C": "6 Hf (3 at 2.23 and 3 at 2.36 Å) [CHf₆ octahedron, angles 87 to 96°]"}, "lowest_mixture_of_other_formulas": [{"formula": "Hf5In2C3", "space_group": "R-3m", "share_of_atoms": 0.556, "formation_energy_eV_per_atom": -0.889, "structure_is_by_analogy": true}, {"formula": "Hf4InC3", "space_group": "P6_3/mmc", "share_of_atoms": 0.444, "formation_energy_eV_per_atom": -0.972, "structure_is_by_analogy": true}], "energy_above_that_mixture_meV_per_atom": -9}, "notes_on_the_results": {"notes": ["Through its 6 C, Hf1 shares edges with 12 Hf, and corners with 6 Hf (Hf–C–Hf 175°). Through its 3 C, Hf2 shares edges with 3 Hf, and corners with 9 Hf (Hf–C–Hf 96 to 175°). That count leaves out In.", "The formation energy is relative to hcp Hf, tetragonal In and graphite.", "The relaxed crystal is itself among the listed phases, one from Alexandria.", "No lower state came from starting with parallel spins."]}, "run_times": {"relaxation_and_ground_state": ["The learned potential PET-MAD, first guess at the structure, which DFT may not use (12 atoms): 20 s on 4 vCPUs (AMD EPYC).", "r²SCAN single point, 5 runs (12 atoms): from 11 s (242 k-points, light settings) to 43 s (242 k-points, spin-polarised, light settings) on 4 vCPUs, summing to 2.1 min.", "r²SCAN relaxation (12 atoms, 242 k-points, 5 steps): 22 s on 4 vCPUs (Intel Xeon Platinum 8488C).", "r²SCAN single point with band energies (12 atoms, 288 k-points, bands at 138 k-points): 14 s on 16 vCPUs (AMD EPYC).", "r²SCAN single point with density of states (12 atoms, 162 k-points, 1,296-point k-mesh for the density of states): 28 s on 4 vCPUs (Intel Xeon Platinum 8488C).", "r²SCAN+SOC single point with density of states (12 atoms, 162 k-points, 1,296-point k-mesh for the density of states): 69 s on 4 vCPUs (Intel Xeon 6975P-C).", "Together these used 22 vCPU-minutes."]}}